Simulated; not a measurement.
{"formula": "La3Zn2Al9", "space_group": "Immm", "property": "electric field gradients and quadrupole couplings", "method": {"name": "r²SCAN", "program": "dft", "known_error": "In our tests on 74 crystals, 83 quadrupole couplings of various elements lay typically 10% from the measured ones, and within 25% four times in five, though small ones can be far off."}, "notes": ["The gradients are for atoms at rest. Vzz is the tensor's principal value of largest size. A coupling is the size of eQVzz/h, for the isotope's tabulated quadrupole moment Q (Stone, IAEA, INDC(NDS)-0833, 2021). A site's number counts its element's sites in the structure's order."], "caution": "Some of these results are doubtful; see the notes after them.", "values": {"sites": {"La1": {"Vzz_1e21_V_per_m2": -2.64, "asymmetry": 0.44, "isotope": "139La", "quadrupole_coupling_size_MHz": 13.1, "highest_NQR_line_MHz": 2.76}, "La2": {"Vzz_1e21_V_per_m2": 3.75, "asymmetry": 0.16, "isotope": "139La", "quadrupole_coupling_size_MHz": 18.7, "highest_NQR_line_MHz": 4.0}, "Zn": {"Vzz_1e21_V_per_m2": 1.43, "asymmetry": 0.93, "isotope": "67Zn", "quadrupole_coupling_size_MHz": 4.21, "highest_NQR_line_MHz": 1.13}, "Al1": {"Vzz_1e21_V_per_m2": -1.98, "asymmetry": 0.57, "Vzz_axis": "along c", "isotope": "27Al", "quadrupole_coupling_size_MHz": 7.01, "highest_NQR_line_MHz": 1.99}, "Al2": {"Vzz_1e21_V_per_m2": 1.85, "asymmetry": 0.91, "Vzz_axis": "at 75° to its shortest bond (to Al)", "isotope": "27Al", "quadrupole_coupling_size_MHz": 6.55, "highest_NQR_line_MHz": 1.76}, "Al3": {"Vzz_1e21_V_per_m2": 0.71, "asymmetry": 0.2, "Vzz_axis": "at 75° to its shortest bond (to Zn)", "isotope": "27Al", "quadrupole_coupling_size_MHz": 2.5, "highest_NQR_line_MHz": 0.745}}}, "structure": {"cell": {"a": 4.415, "b": 10.195, "c": 12.873}, "sites": [["La", "2a", 0, 0, 0], ["La", "4i", 0, 0, 0.3167], ["Zn", "4h", 0, 0.2206, 0.5], ["Al", "2d", 0.5, 0, 0.5], ["Al", "8l", 0, 0.2756, 0.1328], ["Al", "8l", 0, 0.3675, 0.3364]], "relaxed_in": "r²SCAN", "starting_structure": "a calculated one from the Alexandria database"}, "ground_state": {"method": "r²SCAN", "program": "dft", "energy_above_hull_meV_per_atom": 58, "magnetic_order": "none"}, "notes_on_the_results": {"notes": ["By Löwdin's projections, Al1's p orbital along the axis of Vzz holds 0.74 electrons, and the two across it 0.74 each on average; Al2's p orbital along the axis of Vzz holds 0.71 electrons, and the two across it 0.79 each on average; Al3's p orbital along the axis of Vzz holds 0.73 electrons, and the two across it 0.80 each on average. These counts move charge from anions to cations, so they compare only between sites with like neighbours, and to about 0.03 electron. In our tests an imbalance of under 0.2 electron followed the gradient poorly.", "At La1, La2 and Zn, a coarser mesh of k-points may change the gradient by up to a quarter, or by 0.04 × 10²¹ V/m² where it is small.", "Where the asymmetry is near 1, Vzz's sign and axis say little."]}, "run_times": {"this_property": ["r²SCAN single point with electric field gradients, 2 runs (14 atoms): 7 s (324 k-points) and 13 s (675 k-points) on 16 vCPUs (AMD EPYC).", "r²SCAN single point (14 atoms, 324 k-points): 11 s on 16 vCPUs (AMD EPYC).", "Together these used 8.3 vCPU-minutes."]}}